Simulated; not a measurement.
{"series": "Ions by the loss of H from MH5, in the gas", "what_changes": "the central atom, M", "about": "These values are gathered from the members' own records, and the series may have further members that aren't given here. A pair of members is compared in the methods that have both. The methods disagree on it if two put it in opposite orders, each by more than any stated margin, and it's otherwise too close to tell if one is within that margin. Signs are counted likewise. A percentage is null where the mean size is within the margin. Agreement between methods doesn't show that they're right.", "quantities": [{"quantity": "the threshold at 0 K of dissociative attachment, with the electron on what is lost, in eV", "methods_and_checks": ["A threshold is the least energy that an electron has to bring for the parts at rest, with no barrier or resonance calculated, and a negative one means that the step gives out energy. Single points in PySCF, in a triple-zeta basis with diffuse functions (quadruple zeta for CCSD(T)), on ωB97X-D3(BJ) structures, with a shared spin–orbit shift and, unless the value is vertical, zero-point energy. A member may never have been made. Each ion has the lowest form that any start reached. Other isomers weren't searched for, and may lie lower. Thresholds of attachment aren't checked against measurements."], "members": [{"member": "e⁻ + NbH5 → NbH4 + H⁻", "ωB97M-V": 1.56, "PBE0-D3(BJ)": 1.69, "r²SCAN-D4": 1.71, "B2GP-PLYP-D3(BJ)": 1.79, "CCSD(T)": 1.67}, {"member": "e⁻ + TaH5 → TaH4 + H⁻", "ωB97M-V": 1.86, "PBE0-D3(BJ)": 2.01, "r²SCAN-D4": 2.02, "B2GP-PLYP-D3(BJ)": 2.1, "CCSD(T)": 1.96}, {"member": "e⁻ + MoH5 → MoH4 + H⁻", "ωB97M-V": 1.31, "PBE0-D3(BJ)": 1.45, "r²SCAN-D4": 1.42, "B2GP-PLYP-D3(BJ)": 1.56, "CCSD(T)": 1.44}, {"member": "e⁻ + WH5 → WH4 + H⁻", "ωB97M-V": 1.51, "PBE0-D3(BJ)": 1.69, "r²SCAN-D4": 1.65, "B2GP-PLYP-D3(BJ)": 1.78, "CCSD(T)": 1.65}], "agreement": {"margin": 0.05, "all methods": {"on_each_member's_sign": {"agree": 4, "disagree": 0}, "on_each_pair's_order": {"agree": 5, "disagree": 0, "too_close_to_tell": 1}}, "PBE0-D3(BJ) against ωB97M-V": {"on_each_member's_sign": {"agree": 4, "disagree": 0}, "on_each_pair's_order": {"agree": 5, "disagree": 0, "too_close_to_tell": 1}, "mean_difference": 0.15, "mean_absolute_difference_as_percent_of_the_mean_size": 9.6, "mean_absolute_difference_in_changes_between_members_as_percent_of_their_mean_size": 9.4}, "r²SCAN-D4 against ωB97M-V": {"on_each_member's_sign": {"agree": 4, "disagree": 0}, "on_each_pair's_order": {"agree": 5, "disagree": 0, "too_close_to_tell": 1}, "mean_difference": 0.14, "mean_absolute_difference_as_percent_of_the_mean_size": 9.0, "mean_absolute_difference_in_changes_between_members_as_percent_of_their_mean_size": 9.4}, "B2GP-PLYP-D3(BJ) against ωB97M-V": {"on_each_member's_sign": {"agree": 4, "disagree": 0}, "on_each_pair's_order": {"agree": 5, "disagree": 0, "too_close_to_tell": 1}, "mean_difference": 0.247, "mean_absolute_difference_as_percent_of_the_mean_size": 15.9, "mean_absolute_difference_in_changes_between_members_as_percent_of_their_mean_size": 7.6}, "CCSD(T) against ωB97M-V": {"on_each_member's_sign": {"agree": 4, "disagree": 0}, "on_each_pair's_order": {"agree": 5, "disagree": 0, "too_close_to_tell": 1}, "mean_difference": 0.12, "mean_absolute_difference_as_percent_of_the_mean_size": 7.7, "mean_absolute_difference_in_changes_between_members_as_percent_of_their_mean_size": 8.2}}}, {"quantity": "the threshold at 0 K of dissociative ionisation, in eV", "methods_and_checks": ["A threshold is the least energy that an electron has to bring for the parts at rest, with no barrier or resonance calculated, and a negative one means that the step gives out energy. Single points in PySCF, in a triple-zeta basis with diffuse functions (quadruple zeta for CCSD(T)), on ωB97X-D3(BJ) structures, with a shared spin–orbit shift and, unless the value is vertical, zero-point energy. A member may never have been made. Each ion has the lowest form that any start reached. Other isomers weren't searched for, and may lie lower. The check that follows covers only the members that are marked as within it. On 16 measured thresholds of dissociative ionisation (of halomethanes, three hydrides and three carbonyls), ωB97M-V is off by a mean of 0.25 eV (2.1%), which passes the limit of 3% that was set beforehand, as do its trends."], "members": [{"member": "e⁻ + NbH5 → NbH4⁺ (rearranged) + H + 2 e⁻", "note": "NbH4⁺ has 2 new H–H contacts at a bonding distance (0.89 Å). So this value isn't comparable with an intact ion's.", "ωB97M-V": 10.02, "PBE0-D3(BJ)": 9.88, "r²SCAN-D4": 10.16, "B2GP-PLYP-D3(BJ)": 9.97, "CCSD(T)": 10.16}, {"member": "e⁻ + TaH5 → TaH4⁺ + H + 2 e⁻", "ωB97M-V": 10.52, "PBE0-D3(BJ)": 10.48, "r²SCAN-D4": 10.58, "B2GP-PLYP-D3(BJ)": 10.44, "CCSD(T)": 10.53}, {"member": "e⁻ + MoH5 → MoH4⁺ (rearranged) + H + 2 e⁻", "note": "MoH4⁺ has 1 new H–H contact at a bonding distance (0.80 Å). So this value isn't comparable with an intact ion's.", "ωB97M-V": 10.0, "PBE0-D3(BJ)": 9.94, "r²SCAN-D4": 10.18, "B2GP-PLYP-D3(BJ)": 9.95, "CCSD(T)": 10.06}, {"member": "e⁻ + WH5 → WH4⁺ + H + 2 e⁻", "ωB97M-V": 11.18, "PBE0-D3(BJ)": 11.21, "r²SCAN-D4": 11.34, "B2GP-PLYP-D3(BJ)": 11.17, "CCSD(T)": 11.27}], "agreement": {"margin": 0.05, "all methods": {"on_each_member's_sign": {"agree": 4, "disagree": 0}, "on_each_pair's_order": {"agree": 5, "disagree": 1}}, "PBE0-D3(BJ) against ωB97M-V": {"on_each_member's_sign": {"agree": 4, "disagree": 0}, "on_each_pair's_order": {"agree": 5, "disagree": 0, "too_close_to_tell": 1}, "mean_difference": -0.0525, "mean_absolute_difference_as_percent_of_the_mean_size": 0.6, "mean_absolute_difference_in_changes_between_members_as_percent_of_their_mean_size": 13.1}, "r²SCAN-D4 against ωB97M-V": {"on_each_member's_sign": {"agree": 4, "disagree": 0}, "on_each_pair's_order": {"agree": 5, "disagree": 0, "too_close_to_tell": 1}, "mean_difference": 0.135, "mean_absolute_difference_as_percent_of_the_mean_size": 1.3, "mean_absolute_difference_in_changes_between_members_as_percent_of_their_mean_size": 9.4}, "B2GP-PLYP-D3(BJ) against ωB97M-V": {"on_each_member's_sign": {"agree": 4, "disagree": 0}, "on_each_pair's_order": {"agree": 5, "disagree": 0, "too_close_to_tell": 1}, "mean_difference": -0.0475, "mean_absolute_difference_as_percent_of_the_mean_size": 0.5, "mean_absolute_difference_in_changes_between_members_as_percent_of_their_mean_size": 5.2}, "CCSD(T) against ωB97M-V": {"on_each_member's_sign": {"agree": 4, "disagree": 0}, "on_each_pair's_order": {"agree": 5, "disagree": 0, "too_close_to_tell": 1}, "mean_difference": 0.075, "mean_absolute_difference_as_percent_of_the_mean_size": 0.7, "mean_absolute_difference_in_changes_between_members_as_percent_of_their_mean_size": 10.4}}}, {"quantity": "the threshold at 0 K of dissociative attachment, with the electron on what remains, in eV", "methods_and_checks": ["A threshold is the least energy that an electron has to bring for the parts at rest, with no barrier or resonance calculated, and a negative one means that the step gives out energy. Single points in PySCF, in a triple-zeta basis with diffuse functions (quadruple zeta for CCSD(T)), on ωB97X-D3(BJ) structures, with a shared spin–orbit shift and, unless the value is vertical, zero-point energy. A member may never have been made. Each ion has the lowest form that any start reached. Other isomers weren't searched for, and may lie lower. Thresholds of attachment aren't checked against measurements."], "members": [{"member": "e⁻ + NbH5 → NbH4⁻ + H", "ωB97M-V": 0.57, "PBE0-D3(BJ)": 0.53, "r²SCAN-D4": 0.6, "B2GP-PLYP-D3(BJ)": 0.65, "CCSD(T)": 0.66}, {"member": "e⁻ + TaH5 → TaH4⁻ + H", "ωB97M-V": 1.34, "PBE0-D3(BJ)": 1.3, "r²SCAN-D4": 1.33, "B2GP-PLYP-D3(BJ)": 1.43, "CCSD(T)": 1.4}, {"member": "e⁻ + MoH5 → MoH4⁻ + H", "ωB97M-V": 0.8, "PBE0-D3(BJ)": 0.81, "r²SCAN-D4": 0.94, "B2GP-PLYP-D3(BJ)": 0.9, "CCSD(T)": 0.86}, {"member": "e⁻ + WH5 → WH4⁻ + H", "ωB97M-V": 1.32, "PBE0-D3(BJ)": 1.32, "r²SCAN-D4": 1.45, "B2GP-PLYP-D3(BJ)": 1.41, "CCSD(T)": 1.35}], "agreement": {"margin": 0.05, "all methods": {"on_each_member's_sign": {"agree": 4, "disagree": 0}, "on_each_pair's_order": {"agree": 5, "disagree": 0, "too_close_to_tell": 1}}, "PBE0-D3(BJ) against ωB97M-V": {"on_each_member's_sign": {"agree": 4, "disagree": 0}, "on_each_pair's_order": {"agree": 5, "disagree": 0, "too_close_to_tell": 1}, "mean_difference": -0.0175, "mean_absolute_difference_as_percent_of_the_mean_size": 2.2, "mean_absolute_difference_in_changes_between_members_as_percent_of_their_mean_size": 6.7}, "r²SCAN-D4 against ωB97M-V": {"on_each_member's_sign": {"agree": 4, "disagree": 0}, "on_each_pair's_order": {"agree": 5, "disagree": 0, "too_close_to_tell": 1}, "mean_difference": 0.0725, "mean_absolute_difference_as_percent_of_the_mean_size": 7.7, "mean_absolute_difference_in_changes_between_members_as_percent_of_their_mean_size": 19.4}, "B2GP-PLYP-D3(BJ) against ωB97M-V": {"on_each_member's_sign": {"agree": 4, "disagree": 0}, "on_each_pair's_order": {"agree": 5, "disagree": 0, "too_close_to_tell": 1}, "mean_difference": 0.09, "mean_absolute_difference_as_percent_of_the_mean_size": 8.9, "mean_absolute_difference_in_changes_between_members_as_percent_of_their_mean_size": 2.1}, "CCSD(T) against ωB97M-V": {"on_each_member's_sign": {"agree": 4, "disagree": 0}, "on_each_pair's_order": {"agree": 5, "disagree": 0, "too_close_to_tell": 1}, "mean_difference": 0.06, "mean_absolute_difference_as_percent_of_the_mean_size": 6.0, "mean_absolute_difference_in_changes_between_members_as_percent_of_their_mean_size": 6.4}}}]}